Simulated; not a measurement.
{"formula": "C24H22N4O8S2", "space_group": "P-1", "property": "orbital make-up of the electronic states", "method": {"name": "r²SCAN+rVV10, with Löwdin's projections of the states", "program": "our DFT code", "known_error": "In our tests on 61 crystals, our DFT code and VASP agreed within 0.05 eV on a centre and 1 point on a share nine times in ten, but another choice of orbitals often changes a share by 10 to 60% of itself, and typically moves a centre by 0.1 eV, or by 0.3 for an early metal's d and 0.7 for a metal's p."}, "notes": ["Our DFT code projects the states on free atoms' orbitals, made orthogonal by Löwdin's method, and our own script averages over energy, so counts and shares are approximate.", "A shell's centre is the mean energy of the middle 80% of its filled states, over all its element's atoms, and its marks are the means around their 10% and 90% points. Its count includes its share of the bonds, so a formally empty shell has one too.", "Energies are from the valence-band top, and states are counted down to −12 eV. A shell may have gaps between its marks, so its centre is a mean and needn't be a level. Weight in a distant band can pull a mark far out, and the centre too.", "The shares of the highest filled and the lowest empty state are means over any states that are degenerate with them. Those within 0.3 eV can differ, since a flatter band nearby can outweigh that state.", "The rest of the states lies in shells that aren't named, such as most elements' outer s, or in no orbital, as between the atoms.", "The remaining notes are on the crystal's structure and ground state.", "In a crystal of molecules, the gap in r²SCAN+rVV10 was typically 35 to 45% narrower than by G₀W₀ in our tests."], "caution": "Some of these results are doubtful; see the notes after them.", "structure": {"cell": {"a": 8.108, "b": 8.088, "c": 9.656, "alpha": 96.09, "beta": 102.8, "gamma": 109.2}, "sites": [["C", "2i", 0.0165, 0.0656, 0.3207], ["C", "2i", 0.0491, 0.9688, 0.5592], ["C", "2i", 0.0816, 0.8847, 0.7919], ["C", "2i", 0.0841, 0.3893, 0.8221], ["C", "2i", 0.1038, 0.4437, 0.6925], ["C", "2i", 0.2102, 0.942, 0.5544], ["C", "2i", 0.2125, 0.3332, 0.9045], ["C", "2i", 0.2537, 0.4474, 0.6422], ["C", "2i", 0.3023, 0.891, 0.6693], ["C", "2i", 0.3603, 0.3348, 0.8543], ["C", "2i", 0.3798, 0.3928, 0.7265], ["C", "2i", 0.4885, 0.7229, 0.0804], ["H", "2i", -0.0331, 0.39, 0.8583], ["H", "2i", 0.0003, 0.4852, 0.6307], ["H", "2i", 0.042, 0.8643, 0.8903], ["H", "2i", 0.1407, 0.0523, 0.3077], ["H", "2i", 0.1989, 0.2908, 1.0055], ["H", "2i", 0.2679, 0.9616, 0.4642], ["H", "2i", 0.2786, 0.8906, 0.1401], ["H", "2i", 0.2704, 0.4905, 0.542], ["H", "2i", 0.3161, 0.8311, 0.8713], ["H", "2i", 0.3326, 0.077, 0.0968], ["H", "2i", 0.4278, 0.8695, 0.6723], ["O", "2i", 0.2388, 0.9914, 0.128], ["O", "2i", 0.2802, 0.4426, 0.2806], ["O", "2i", 0.4429, 0.7423, 0.4283], ["O", "2i", 0.4821, 0.7857, 0.9671], ["N", "2i", 0.2379, 0.8666, 0.7852], ["N", "2i", 0.3653, 0.7058, 0.1554], ["S", "2i", 0.4133, 0.6193, 0.2969]], "relaxed_in": "r²SCAN+rVV10", "starting_structure": "a measured one from the Crystallography Open Database"}, "values": {"filled_shells": {"C 2p": {"electrons_per_atom": 2.7, "centre_eV": -4.65, "lower_mark_eV": -9.4, "upper_mark_eV": -0.9}, "H 1s": {"electrons_per_atom": 0.6, "centre_eV": -5.81, "lower_mark_eV": -9.7, "upper_mark_eV": -3.1}, "O 2p": {"electrons_per_atom": 4.8, "centre_eV": -2.83, "lower_mark_eV": -6.6, "upper_mark_eV": -0.6}, "N 2p": {"electrons_per_atom": 3.7, "centre_eV": -4.66, "lower_mark_eV": -10.3, "upper_mark_eV": -0.4}, "S 3p": {"electrons_per_atom": 1.7, "centre_eV": -6.88, "lower_mark_eV": -10.5, "upper_mark_eV": -3.5}}, "shares_within_0.3_eV_of_the_valence_band_top_percent": {"N 2p": 39, "O 2p": 36, "C 2p": 24, "the rest": 1}, "shares_within_0.3_eV_of_the_conduction_band_bottom_percent": {"C 2p": 73, "N 2p": 24, "O 2p": 1, "the rest": 3}, "shares_of_the_highest_filled_state_percent": {"N 2p": 37, "O 2p": 34, "C 2p": 28, "the rest": 1}, "shares_of_the_lowest_empty_state_percent": {"C 2p": 73, "N 2p": 23, "O 2p": 1, "the rest": 3}}, "ground_state": {"method": "r²SCAN+rVV10", "program": "our DFT code", "energy_above_hull_meV_per_atom": 230, "magnetic_order": "none"}, "notes_on_the_results": {"notes": ["What a shell has below the lowest energy that is counted, as in the 2s bands of N, O and F, is left out, so its count can be short. That limit may run through a band here, so the marks and centres of N 2p and S 3p may depend on it.", "The remaining notes are on the crystal's structure and ground state.", "Its volume ends 7% smaller than in the measured structure from which it began. The calculation leaves out thermal and zero-point expansion."]}, "run_times": {"this_property": ["Our DFT code, r²SCAN+rVV10 single point with density of states (60 atoms, 48 k-points, 384-point k-mesh for the density of states): 3.8 min on 16 vCPUs (Intel Xeon)."]}}